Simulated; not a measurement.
{"formula": "Cr5Te2Se6", "space_group": "C2/m", "property": "electric field gradients and quadrupole couplings", "method": {"name": "r²SCAN", "program": "dft", "known_error": "In our tests on 74 crystals, none a known magnet or with a U, 83 quadrupole couplings lay typically 10% from the measured ones, but small ones can be far off, and in four salts with nearly degenerate d orbitals Fe's Mössbauer splittings were mostly 1.6 to 3 times too large."}, "notes": ["The gradients are for atoms at rest. Vzz is the tensor's principal value of largest size. A coupling is the size of eQVzz/h, for the isotope's tabulated quadrupole moment Q (Stone, IAEA, INDC(NDS)-0833, 2021). A site's number counts its element's sites in the structure's order.", "Spin–orbit coupling is left out, which can move the gradients at and beside Te. In our tests it moved some heavy elements' by next to nothing, and Bi's in Bi₂Se₃ by over half.", "The gradients are those of the magnetic state, whose order, uneven filling of the orbitals or slight distortion can give a site a gradient or an asymmetry that the structure's symmetry forbids. Where it makes a site's atoms differ, the largest is given. An NQR line leaves out the hyperfine field of that order, which would split it.", "The remaining notes are on the crystal's structure and ground state.", "Without a U, r²SCAN can turn an insulating sulfide or selenide with moments into a metal, as r²SCAN did GaV₄S₈ in our tests, though most such metals had no gap in HSE06 either.", "r²SCAN can give a metal moments that are too large, or that the real one lacks, and can choose the wrong order.", "r²SCAN's large moments on Cr made several metals' volumes over 5% too large in our tests."], "caution": "Some of these results are doubtful; see the notes after them.", "values": {"sites": {"Cr1": {"Vzz_1e21_V_per_m2": -1.16, "asymmetry": 0.35, "Vzz_axis": "at 50° to its shortest bond (to Se)", "isotope": "53Cr", "quadrupole_coupling_size_MHz": 4.19, "highest_NQR_line_MHz": 2.14}, "Cr2": {"Vzz_1e21_V_per_m2": -0.83, "asymmetry": 0.83, "Vzz_axis": "at 44° to its shortest bond (to Se)", "isotope": "53Cr", "quadrupole_coupling_size_MHz": 3.02, "highest_NQR_line_MHz": 1.67}, "Cr3": {"Vzz_1e21_V_per_m2": -1.09, "asymmetry": 0.1, "Vzz_axis": "towards a neighbouring Se", "isotope": "53Cr", "quadrupole_coupling_size_MHz": 3.96, "highest_NQR_line_MHz": 1.98}, "Te": {"Vzz_1e21_V_per_m2": -9.32, "asymmetry": 0.83}, "Se1": {"Vzz_1e21_V_per_m2": 7.9, "asymmetry": 0.42}, "Se2": {"Vzz_1e21_V_per_m2": 7.19, "asymmetry": 0.05}}}, "structure": {"cell": {"a": 11.977, "b": 7.338, "c": 8.643, "beta": 131.47}, "sites": [["Cr", "2a", 0, 0, 0], ["Cr", "4h", 0, 0.2167, 0.5], ["Cr", "4i", 0.2578, 0, 0.9873], ["Te", "4i", 0.2994, 0, 0.345], ["Se", "4i", 0.2073, 0, 0.6603], ["Se", "8j", 0.0548, 0.2384, 0.8409]], "relaxed_in": "r²SCAN", "starting_structure": "a calculated one from the Open Quantum Materials Database"}, "ground_state": {"method": "r²SCAN", "program": "dft", "energy_above_hull_meV_per_atom": 21, "magnetic_order": "ferromagnetic"}, "notes_on_the_results": {"notes": ["By Löwdin's projections, Cr1's d orbitals hold 4.80 electrons, and dxy + dx²−y² − (dxz + dyz)/2 − dz² is −0.05, with z along the axis of Vzz; Cr2's d orbitals hold 4.81 electrons, and dxy + dx²−y² − (dxz + dyz)/2 − dz² is −0.01, with z along the axis of Vzz; Cr3's d orbitals hold 4.78 electrons, and dxy + dx²−y² − (dxz + dyz)/2 − dz² is −0.06, with z along the axis of Vzz. These counts move charge from anions to cations, so they compare only between sites with like neighbours, and to about 0.03 electron. A positive imbalance makes Vzz more positive, but uneven p orbitals, which aren't counted, often outweigh it.", "At Te, Se1 and Se2, a coarser mesh of k-points may change the gradient by up to a quarter, or by 0.04 × 10²¹ V/m² where it is small.", "Where the asymmetry is near 1, Vzz's sign and axis say little."]}, "run_times": {"this_property": ["r²SCAN single point with electric field gradients, 2 runs (13 atoms, spin-polarised): 60 s (7×7×7 k-mesh) and 2.1 min (672 k-points) on 16 vCPUs (AMD EPYC).", "r²SCAN single point (13 atoms, 360 k-points, spin-polarised): 93 s on 16 vCPUs (AMD EPYC).", "Together these used 74 vCPU-minutes."]}}